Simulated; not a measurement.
{"formula": "HfRhPdSn", "space_group": "F-43m", "property": "plasma frequency and Fermi velocity", "method": {"name": "r²SCAN", "program": "The DFT code and BoltzTraP2 26.3.1", "known_error": "In our tests on 28 metals, its plasma frequencies missed the measured ones by 13% in the median and were mostly too high, most of all in the magnets Fe and FeSn, at 1.7 and 2.6 times the measured."}, "notes": ["BoltzTraP2 interpolated the bands from 256 irreducible k-points. The sums over the Fermi surface are at 300 K, without spin–orbit coupling. The plasma frequency is Drude's, unscreened. All electrons are taken to have one mean free path λ, which isn't calculated. Correlations that make electrons heavier are left out."], "values": {"plasma_frequency_eV": 3.98, "rms_fermi_velocity_1e5_m_per_s": 4.47, "resistivity_times_mean_free_path_1e-16_ohm_m2": 14.3}, "structure": {"cell": {"a": 6.508}, "sites": [["Hf", "4a", 0, 0, 0], ["Rh", "4c", 0.25, 0.25, 0.25], ["Pd", "4d", 0.75, 0.75, 0.75], ["Sn", "4b", 0.5, 0.5, 0.5]], "relaxed_in": "r²SCAN", "starting_structure": "a calculated one from the Alexandria database"}, "ground_state": {"method": "r²SCAN", "program": "dft", "energy_above_hull_meV_per_atom": 68, "magnetic_order": "none"}, "notes_on_the_results": {"notes": ["On their own k-mesh, these sums have 0.52 states per eV and atom at the Fermi level."]}, "run_times": {"this_property": ["r²SCAN single point with band energies, 5 runs (4 atoms, 9×9×9 k-mesh): from 8 s (bands at 104 k-points) to 32 s (bands at 320 k-points) on 4 vCPUs, summing to 79 s.", "BoltzTraP2, band interpolation and Boltzmann transport, 3 runs (4 atoms, 4 bands): from 4 s (45 irreducible k-points) to 5 s (256 irreducible k-points) on 4 vCPUs (AMD EPYC), summing to 14 s.", "Together these used 6.2 vCPU-minutes."]}}